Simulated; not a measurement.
{"material": "In(101) on ZrSiO₄(101) (zircon structure)", "family": "metal films on oxides and halides", "design": {"metal": "In(101)", "substrate": "ZrSiO4(101)"}, "interface": "In(101) on ZrSiO₄(101) (zircon structure)", "metal_structure": "body-centred tetragonal", "model": "A clean film on a clean face, at 0 K. It is strained to a common cell with at least six of its atoms to a layer, and never to a smaller one or a multiple of that, even where the two lattices match, so it usually meets the face at many different sites. The work of adhesion is the work to part them, or twice the metal's surface energy if that is less. The contact angle follows from it by the Young–Dupré equation.", "method": "r²SCAN+rVV10 with PAW at 450 eV, in the DFT code. The learned potential PET-MAD searched for the face's reconstruction and the film's placing, and DFT relaxed the lowest that it found, with the ceramic's lower half held and the film's outer layers rigid. There is no dipole correction. Each material's crystal and surface energy, and an insulator's band edges, were calculated once beforehand, and aren't among this design's timed runs.", "check_against_measurements": {"summary": "The work of adhesion was compared with published wetting, mostly read at second hand (Harding 1970, Ogino 1973, Li 1992, Gladkikh 2015, and others). Nearly all is of liquid drops, whose works were divided by 0.78, the median ratio of the liquids' measured tensions to the calculated surface energies. On 46 pairs, changes were 0.73 J/m² off, against 0.84 for predicting none, but changes of substrate alone were no better than predicting none, and Fe, Co and Ni on silica came out about 1 J/m² too low. So the least change is supported only for a change of metal. A single contact angle, fitted to all pairs, does better, at 0.60. Pairs that reacted in the laboratory were left out, though some are allowed here, such as Ti on MgO. The angle was not scored, and the height and the barrier are unchecked. Three pairs that were found later, on Y₂O₃ and BaTiO₃, were missed by 0.4 to 0.6 J/m², and leave those figures nearly as they are. Only 16 of the listed crystals were compared, so the rest are unchecked, as are films of Sb, Bi and compounds.", "properties": {"work of adhesion": {"bar": "missed, with an error in a change of 0.73 J/m² where at most 0.45 was allowed, and 73% of signs right where 80% were needed", "least_change_taken_as_resolved": "0.8 J/m²"}}, "failed": {"a work of adhesion's change between two substrates": "an error in a change of 0.68 J/m², against a bar of 0.45 and 0.60 for predicting no change"}}, "known_limit": "The work to part is the strained film's, while the metal's surface energy is the unstrained one. The contact angle, the cap on the work of adhesion and any interface energy therefore mix the two, and may be biased where the strain changes the film's area by over 5%, as it does in this cell. The size of that bias wasn't calculated.", "caution": "Some of these results are doubtful; see the notes after them.", "work_of_adhesion_J_per_m2": 0.89, "work_to_part_J_per_m2": 0.89, "work_to_part_before_sides_relax_J_per_m2": 1.32, "work_to_part_by_PET_MAD_J_per_m2": 0.86, "given_back_as_sides_relax_J_per_m2": {"film": 0.17, "ceramic": 0.27}, "contact_angle_degrees": 44, "metal_surface_energy_J_per_m2": 0.52, "ceramic_surface_energy_mean_of_both_faces_J_per_m2": 1.92, "first_layer_above_highest_ceramic_atom_angstrom": 2.45, "first_layer_to_nearest_ceramic_atom": {"In–Zr": {"least_angstrom": 3.08, "mean_angstrom": 3.43, "film_atoms": 10, "film_atoms_near_the_least": 6, "near_means_within_angstrom": 0.35}, "In–O": {"least_angstrom": 2.27, "mean_angstrom": 3.13, "film_atoms": 10, "film_atoms_near_the_least": 3, "near_means_within_angstrom": 0.35}, "In–Si": {"least_angstrom": 3.09, "mean_angstrom": 3.98, "film_atoms": 10, "film_atoms_near_the_least": 2, "near_means_within_angstrom": 0.35}}, "in_the_top_angstrom_of_a_cell_of_the_bare_face": "4 O, 1 Zr and 1 Si", "area_angstrom2": 88.3, "film_principal_strains": [-0.0209, -0.0501], "angle_as_laid_between_film_shortest_in_plane_bond_and_face_shortest_repeat_degrees": 30.5, "k_mesh": [5, 2, 1], "electron_barrier_with_HSE06_edges_eV": 2.28, "ceramic_HSE06_gap_on_its_mesh_eV": 6.51, "barrier_range_over_the_middle_atoms_eV": 0.72, "barrier_definition": "The bulk's HSE06 conduction edge, lined up on the electrostatic potential at the slab's middle atoms, less the slab's r²SCAN+rVV10 Fermi level. The range is the span of those atoms' line-ups. That span is between single sites of a thin, relaxed slab, and isn't the mean's error. In 173 test designs the innermost atoms alone moved the mean by at most about 0.25 eV.", "bulk_HSE06_and_r2SCAN_edges_seconds_on_16_CPUs": 24, "structure_relaxed_by_PET_MAD": {"cell_angstrom": [[5.548, 0.0, 0.0], [0.709, 15.924, 0.0], [0.0, 0.0, 29.593]], "elements": ["Zr", "Zr", "Zr", "O", "O", "O", "O", "O", "O", "O", "O", "O", "O", "O", "O", "Si", "Si", "Si", "Si", "Si", "Si", "O", "O", "O", "O", "O", "O", "O", "O", "O", "O", "O", "O", "Zr", "Zr", "Zr", "Zr", "Zr", "Zr", "O", "O", "O", "O", "O", "O", "O", "O", "O", "O", "O", "O", "Si", "Si", "Si", "Si", "Si", "Si", "O", "O", "O", "O", "O", "O", "O", "O", "O", "O", "O", "O", "Zr", "Zr", "Zr", "In", "In", "In", "In", "In", "In", "In", "In", "In", "In", "In", "In", "In", "In", "In", "In", "In", "In", "In", "In", "In", "In", "In", "In", "In", "In", "In", "In", "In", "In", "In", "In", "In", "In", "In", "In", "In", "In", "In", "In"], "positions_angstrom": [[0.808, 1.458, 5.588], [4.743, 6.766, 5.588], [3.13, 12.074, 5.588], [1.8, 3.21, 5.5], [5.735, 8.518, 5.5], [4.122, 13.826, 5.5], [3.356, 5.307, 5.5], [1.743, 10.615, 5.5], [5.678, 15.923, 5.5], [4.733, 2.661, 5.89], [3.12, 7.969, 5.89], [1.507, 13.277, 5.89], [2.374, 0.297, 6.271], [0.762, 5.605, 6.271], [4.696, 10.913, 6.271], [2.102, 4.612, 6.243], [0.489, 9.92, 6.243], [4.424, 15.228, 6.243], [4.793, 2.616, 7.475], [3.18, 7.924, 7.475], [1.567, 13.232, 7.475], [0.576, 1.629, 7.636], [4.51, 6.937, 7.636], [2.898, 12.245, 7.636], [2.226, 4.519, 7.909], [0.613, 9.827, 7.909], [4.548, 15.135, 7.909], [3.516, 2.037, 8.271], [1.903, 7.345, 8.271], [5.838, 12.653, 8.271], [4.976, 4.005, 8.271], [3.363, 9.313, 8.271], [1.75, 14.621, 8.271], [2.096, 0.502, 8.592], [0.483, 5.81, 8.592], [4.418, 11.118, 8.592], [3.2, 3.802, 9.643], [1.591, 9.1, 9.643], [5.525, 14.41, 9.626], [0.326, 0.276, 10.065], [4.255, 5.598, 10.067], [2.65, 10.904, 10.063], [1.798, 2.244, 10.057], [5.732, 7.564, 10.068], [4.121, 12.875, 10.063], [1.475, 5.055, 10.335], [5.424, 10.373, 10.327], [3.81, 15.666, 10.331], [4.711, 2.676, 10.712], [3.109, 8.013, 10.726], [1.486, 13.307, 10.706], [0.477, 1.704, 10.815], [4.41, 7.019, 10.832], [2.798, 12.326, 10.816], [1.6, 5.012, 11.972], [5.51, 10.295, 11.958], [3.9, 15.599, 11.957], [2.903, 4.013, 12.039], [1.274, 9.333, 12.068], [5.202, 14.636, 12.102], [0.555, 1.646, 12.438], [4.499, 6.972, 12.455], [2.869, 12.293, 12.439], [0.304, 4.38, 12.729], [4.202, 9.724, 12.716], [2.58, 15.037, 12.724], [3.38, 1.109, 12.707], [1.848, 6.429, 12.687], [5.723, 11.731, 12.695], [4.416, 2.904, 12.844], [2.784, 8.221, 12.863], [1.178, 13.515, 12.836], [5.02, 24.482, 15.834], [5.6, 21.749, 14.35], [5.728, 17.759, 15.898], [4.467, 14.802, 15.648], [3.992, 11.622, 14.332], [7.985, 22.688, 15.777], [9.047, 19.761, 15.51], [7.964, 16.848, 14.245], [7.149, 13.283, 15.91], [7.701, 26.007, 15.545], [5.804, 22.732, 18.391], [5.746, 19.642, 18.357], [5.491, 16.293, 18.442], [5.256, 13.138, 18.407], [5.905, 25.979, 18.399], [8.58, 21.115, 18.372], [8.371, 17.974, 18.29], [8.19, 14.848, 18.368], [8.044, 11.579, 18.324], [8.584, 24.36, 18.424], [5.837, 22.785, 21.393], [5.695, 19.6, 21.393], [5.553, 16.416, 21.393], [5.412, 13.231, 21.393], [5.27, 10.046, 21.393], [8.54, 21.193, 21.393], [8.398, 18.008, 21.393], [8.256, 14.823, 21.393], [8.114, 11.638, 21.393], [8.682, 24.378, 21.393], [3.891, 22.631, 24.093], [3.749, 19.446, 24.093], [3.607, 16.261, 24.093], [3.466, 13.076, 24.093], [3.324, 9.892, 24.093], [6.594, 21.038, 24.093], [6.452, 17.854, 24.093], [6.31, 14.669, 24.093], [6.168, 11.484, 24.093], [6.736, 24.223, 24.093]]}, "structure_relaxed_by_DFT": {"cell_angstrom": [[5.548, 0.0, 0.0], [0.709, 15.924, 0.0], [0.0, 0.0, 29.593]], "elements": ["Zr", "Zr", "Zr", "O", "O", "O", "O", "O", "O", "O", "O", "O", "O", "O", "O", "Si", "Si", "Si", "Si", "Si", "Si", "O", "O", "O", "O", "O", "O", "O", "O", "O", "O", "O", "O", "Zr", "Zr", "Zr", "Zr", "Zr", "Zr", "O", "O", "O", "O", "O", "O", "O", "O", "O", "O", "O", "O", "Si", "Si", "Si", "Si", "Si", "Si", "O", "O", "O", "O", "O", "O", "O", "O", "O", "O", "O", "O", "Zr", "Zr", "Zr", "In", "In", "In", "In", "In", "In", "In", "In", "In", "In", "In", "In", "In", "In", "In", "In", "In", "In", "In", "In", "In", "In", "In", "In", "In", "In", "In", "In", "In", "In", "In", "In", "In", "In", "In", "In", "In", "In", "In", "In"], "positions_angstrom": [[0.808, 1.458, 5.588], [4.743, 6.766, 5.588], [3.13, 12.074, 5.588], [1.8, 3.21, 5.5], [5.735, 8.518, 5.5], [4.122, 13.826, 5.5], [3.356, 5.307, 5.5], [1.743, 10.615, 5.5], [5.678, 15.923, 5.5], [4.733, 2.661, 5.89], [3.12, 7.969, 5.89], [1.507, 13.277, 5.89], [2.374, 0.297, 6.271], [0.762, 5.605, 6.271], [4.696, 10.913, 6.271], [2.102, 4.612, 6.243], [0.489, 9.92, 6.243], [4.424, 15.228, 6.243], [4.793, 2.616, 7.475], [3.18, 7.924, 7.475], [1.567, 13.232, 7.475], [0.576, 1.629, 7.636], [4.51, 6.937, 7.636], [2.898, 12.245, 7.636], [2.226, 4.519, 7.909], [0.613, 9.827, 7.909], [4.548, 15.135, 7.909], [3.516, 2.037, 8.271], [1.903, 7.345, 8.271], [5.838, 12.653, 8.271], [4.976, 4.005, 8.271], [3.363, 9.313, 8.271], [1.75, 14.621, 8.271], [2.096, 0.502, 8.592], [0.483, 5.81, 8.592], [4.418, 11.118, 8.592], [3.207, 3.795, 9.663], [1.597, 9.097, 9.661], [5.53, 14.41, 9.649], [0.336, 0.284, 10.045], [4.267, 5.601, 10.044], [2.661, 10.906, 10.037], [1.797, 2.243, 10.037], [5.73, 7.558, 10.044], [4.12, 12.871, 10.039], [1.48, 5.06, 10.307], [5.424, 10.382, 10.296], [3.808, 15.679, 10.301], [4.718, 2.675, 10.697], [3.114, 8.005, 10.693], [1.494, 13.298, 10.675], [0.484, 1.703, 10.82], [4.413, 7.017, 10.824], [2.805, 12.321, 10.81], [1.612, 5.012, 11.95], [5.516, 10.299, 11.934], [3.909, 15.606, 11.934], [2.922, 4.016, 11.974], [1.289, 9.333, 11.984], [5.224, 14.634, 11.999], [0.572, 1.648, 12.437], [4.499, 6.961, 12.442], [2.877, 12.281, 12.428], [0.319, 4.375, 12.691], [4.214, 9.697, 12.658], [2.6, 15.009, 12.675], [3.408, 1.112, 12.665], [1.855, 6.439, 12.638], [5.737, 11.735, 12.652], [4.44, 2.905, 12.848], [2.792, 8.226, 12.852], [1.196, 13.516, 12.815], [5.037, 24.583, 15.74], [5.565, 21.771, 14.385], [5.653, 17.711, 15.862], [4.432, 14.764, 15.634], [4.015, 11.685, 14.409], [7.994, 22.74, 15.729], [9.025, 19.795, 15.507], [8.018, 16.87, 14.36], [7.142, 13.29, 15.865], [7.718, 26.044, 15.535], [5.812, 22.721, 18.332], [5.739, 19.623, 18.285], [5.495, 16.234, 18.394], [5.24, 13.097, 18.338], [5.917, 25.936, 18.349], [8.567, 21.1, 18.309], [8.363, 17.918, 18.271], [8.189, 14.786, 18.314], [8.027, 11.538, 18.308], [8.612, 24.337, 18.327], [5.813, 22.752, 21.314], [5.672, 19.567, 21.314], [5.53, 16.382, 21.314], [5.388, 13.197, 21.314], [5.246, 10.013, 21.314], [8.516, 21.159, 21.314], [8.374, 17.974, 21.314], [8.233, 14.79, 21.314], [8.091, 11.605, 21.314], [8.658, 24.344, 21.314], [3.867, 22.597, 24.013], [3.726, 19.412, 24.013], [3.584, 16.228, 24.013], [3.442, 13.043, 24.013], [3.3, 9.858, 24.013], [6.57, 21.005, 24.013], [6.428, 17.82, 24.013], [6.287, 14.635, 24.013], [6.145, 11.45, 24.013], [6.712, 24.189, 24.013]]}, "notes_on_the_results": {"warnings": ["The first layer's atoms have moved sideways against one another by 0.6 Å in rms, so that layer has turned or rearranged under the rest of the film, and the results are for that structure. In PET-MAD this placing takes 0.86 J/m² to part, against a median of 0.80 for all 16.", "The first layer has been pulled out of shape. For 1 of its 10 In, the nearest atom of the film's other layers is 4.19 Å away, against 3.19 Å as it was laid. Parting the film just behind that layer wasn't calculated.", "In every placing that PET-MAD tried, some atom left its layer, so this interface is not abrupt."]}, "run_times": ["search of a film's placings with PET-MAD (112 atoms): 147 s on 16 vCPUs (Intel Xeon).", "r²SCAN+rVV10 relaxation of a slab, 5 runs (40 to 112 atoms): 52 to 376 s each on 16 vCPUs (AMD EPYC).", "r²SCAN+rVV10 levels of a slab (112 atoms): 57 s on 16 vCPUs (AMD EPYC)."]}